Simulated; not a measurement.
{"formula": "AgVF5", "space_group": "C2/c", "property": "altermagnetism and spin splitting", "method": {"name": "r²SCAN+U (U = 1 eV on V)", "program": "dft", "known_error": "Its classing of a given order agreed with a second analysis for all 137 antiferromagnets in our tests, and r²SCAN overstated the largest splitting by 40% in the one metal that we set against photoemission (Yang et al., arXiv:2405.12575)."}, "notes": ["These values belong to the calculated collinear order, which may well not be the real one, and another order would have others.", "In the calculated order, spins are opposed in all of the V–V pairs at 3.83 Å and in none at 5.51 Å. The real crystal's pattern can be another.", "The remaining notes are on the crystal's structure and ground state.", "In our tests on five chlorides and bromides, the gap in r²SCAN with a U was up to 1.5 eV too narrow. We have tested no fluoride, whose gap may be several eV too narrow.", "r²SCAN+U can choose the wrong magnetic order, or give one to a crystal that really has none.", "A U can give moments to a compound with one d electron that really has none, as it does the metal SrVO₃, and VO₂, whose ions really pair."], "caution": "Some of these results are doubtful; see the notes after them.", "values": {"is_altermagnet": true, "largest_spin_moment_within_a_sphere_μB": 0.77, "wave_type": "d", "mean_splitting_in_the_top_1_eV_of_filled_states_eV": 0.01, "mean_splitting_in_the_bottom_1_eV_of_empty_states_eV": 0.006, "largest_splitting_in_those_filled_states_eV": 0.074, "is_clearly_below_other_sorts_of_order": false, "best_other_order_less_best_altermagnet_meV_per_magnetic_atom": -0.2}, "structure": {"cell": {"a": 8.879, "b": 6.523, "c": 7.658, "beta": 112.25}, "sites": [["Ag", "4e", 0, 0.4799, 0.25], ["V", "4a", 0, 0, 0], ["F", "4e", 0, 0.0391, 0.25], ["F", "8f", 0.0529, 0.2764, 0.0018], ["F", "8f", 0.2089, 0.0678, 0.5999]], "relaxed_in": "r²SCAN+U (U = 1 eV on V)", "starting_structure": "a calculated one from the Alexandria database"}, "ground_state": {"method": "r²SCAN+U", "program": "dft", "energy_above_hull_meV_per_atom": 0, "magnetic_order": "antiferromagnetic", "kind_of_order_is_decided_in_this_method": false}, "notes_on_the_results": {"notes": ["It is an altermagnet, of d-wave type. No translation or inversion takes one spin's atoms to the other's, but a twofold rotation does. So the two spins' bands are split, with a sign that changes across two surfaces through Γ. Of the orders that were searched, the best that isn't an altermagnet lies within 1 meV per V of it, which is too close to rank. That compares the best order of each sort on the structure and k-points of the search's rougher runs, and so leaves out what each gains by relaxing. An order that alternates from cell to cell is no altermagnet. For each of the 5 distinct ways to double the cell, the one that is most like this order was also run, with no atom moved from this order's own relaxed structure. The lowest of those, which alternates across the (110) planes, lies within 1 meV per V of it, which is too close to rank. The energy that is given for the best other order counts the lowest of the doubled cells too.", "The splittings leave out spin–orbit coupling, and are between each band and the same band of the other spin at its k-point. A mean splitting is over a mesh of 1,009 k-points that is skewed to keep off the planes where symmetry allows no splitting. The largest splitting found in the top 1 eV of the filled states is 0.074 eV, between −0.50 and −0.42 eV from the valence top, at a point near k = (0.03, 0.28, 0.27). Bands are paired in order of energy, which understates a splitting where they cross. Here k is in the reciprocal axes of the conventional cell.", "The remaining notes are on the crystal's structure and ground state.", "The magnetic order is undecided, since the lowest states are too close to rank with confidence.", "The gap depends on the order: in r²SCAN+U and on the same k-points, another state, with a net moment of 1.0 μB per formula unit, has a gap that is 0.19 eV narrower."]}, "run_times": {"this_property": ["r²SCAN+U single point with band energies, 2 runs (14 atoms, 196 k-points, bands at 252 k-points, spin-polarised): 36 to 66 s each on 16 vCPUs (Intel Xeon).", "r²SCAN+U single point, 6 runs (spin-polarised): from 15 s (14 atoms, 128 k-points) to 1.7 min (28 atoms, 64 k-points) on 16 vCPUs (Intel Xeon), summing to 4.9 min.", "Together these used 1.8 vCPU-hours."]}}